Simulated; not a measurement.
{"formula": "La2NiRuO6", "space_group": "P2_1/c", "property": "band gap", "method": {"name": "HSE06, without phonons or spin–orbit coupling", "program": "dft", "known_error": "In our tests on 44 magnetic insulators of 3d metals, HSE06 missed the measured gap, mostly an edge of absorption, by 0.7 eV on average, and was usually too wide."}, "notes": ["The least direct gap is taken within one spin.", "An atomic sphere holds only a third to three quarters of a 4d or 5d ion's spin.", "Coordinates of k are in the reciprocal axes of the conventional cell.", "The remaining notes are on the crystal's structure and ground state.", "r²SCAN+U can choose the wrong magnetic order, or give one to a crystal that really has none."], "caution": "Some of these results are doubtful; see the notes after them.", "structure": {"cell": {"a": 5.593, "b": 5.587, "c": 9.651, "beta": 125.22}, "sites": [["La", "4e", 0.2595, 0.0514, 0.7512], ["Ni", "2a", 0, 0, 0], ["Ru", "2d", 0.5, 0, 0.5], ["O", "4e", 0.1689, 0.0083, 0.2534], ["O", "4e", 0.2497, 0.6992, 0.0411], ["O", "4e", 0.3441, 0.2113, 0.0482]], "relaxed_in": "r²SCAN+U (U = 2.4 eV on Ni)", "starting_structure": "a measured one from the Crystallography Open Database"}, "values": {"band_gap_eV": 1.66, "gap_type": "indirect", "valence_top_at": "Γ", "conduction_bottom_at": "zone-boundary point k = (0.5, 0, 0)", "least_direct_gap_eV": 1.82, "least_direct_gap_at": "Γ", "sizes_of_the_largest_moments_within_atomic_spheres_μB": {"Ni": 1.69, "Ru": 1.16}}, "ground_state": {"method": "r²SCAN+U", "program": "dft", "energy_above_hull_meV_per_atom": 0, "band_gap_eV": 0.26, "magnetic_order": "ferrimagnetic"}, "notes_on_the_results": {"notes": ["Both edges belong to the spin of the positive moments.", "HSE06 can hold up moments and open a false gap in a compound of a 4d or 5d metal that is really a metal, as many ruthenates and molybdates are.", "The remaining notes are on the crystal's structure and ground state.", "Against the structure on which the magnetic orders were first compared, the lowest one's relaxation shifts atoms by up to 0.06 Å.", "The ground state leaves out spin–orbit coupling, which is strong on Ru, and can change or remove the moments, and with them the order and any gap."]}, "run_times": {"this_property": ["HSE06 single point with band energies, 2 runs (20 atoms, 36 k-points, spin-polarised): 3.3 min (bands at 2 k-points) and 4.3 min (bands at 5 k-points) on 16 vCPUs (AMD EPYC)."]}}